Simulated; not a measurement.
{"formula": "Ba4Au5Ge3", "space_group": "Cm", "property": "electric field gradients and quadrupole couplings", "method": {"name": "r²SCAN", "program": "dft", "known_error": "These runs use's own PAW data, which differ from the ground state's."}, "notes": ["The gradients are for atoms at rest. Vzz is the tensor's principal value of largest size. A coupling is the size of eQVzz/h, for the isotope's tabulated quadrupole moment Q (Stone, IAEA, INDC(NDS)-0833, 2021). A site's number counts its element's sites in the structure's order.", "Spin–orbit coupling is left out, which can move the gradients at and beside Au. In our tests it moved some heavy elements' by next to nothing, and Bi's in Bi₂Se₃ by over half."], "caution": "Some of these results are doubtful; see the notes after them.", "values": {"sites": {"Ba1": {"Vzz_1e21_V_per_m2": 2.0, "asymmetry": 0.97, "isotope": "137Ba", "quadrupole_coupling_size_MHz": 11.4, "highest_NQR_line_MHz": 6.55}, "Ba2": {"Vzz_1e21_V_per_m2": 4.67, "asymmetry": 0.19, "isotope": "137Ba", "quadrupole_coupling_size_MHz": 26.6, "highest_NQR_line_MHz": 13.4}, "Ba3": {"Vzz_1e21_V_per_m2": -4.86, "asymmetry": 0.74, "isotope": "137Ba", "quadrupole_coupling_size_MHz": 27.8, "highest_NQR_line_MHz": 15.1}, "Ba4": {"Vzz_1e21_V_per_m2": -6.82, "asymmetry": 0.08, "isotope": "137Ba", "quadrupole_coupling_size_MHz": 38.9, "highest_NQR_line_MHz": 19.5}, "Au1": {"Vzz_1e21_V_per_m2": 33.3, "asymmetry": 0.41, "Vzz_axis": "at 84° to its shortest bond (to Au)", "isotope": "197Au", "quadrupole_coupling_size_MHz": 440, "highest_NQR_line_MHz": 226}, "Au2": {"Vzz_1e21_V_per_m2": 38.0, "asymmetry": 0.03, "Vzz_axis": "at 89° to its shortest bond (to Ge)", "isotope": "197Au", "quadrupole_coupling_size_MHz": 502, "highest_NQR_line_MHz": 251}, "Au3": {"Vzz_1e21_V_per_m2": -43.5, "asymmetry": 0.5, "Vzz_axis": "along b", "isotope": "197Au", "quadrupole_coupling_size_MHz": 575, "highest_NQR_line_MHz": 299}, "Au4": {"Vzz_1e21_V_per_m2": 37.4, "asymmetry": 0.95, "Vzz_axis": "at 85° to its shortest bond (to Ge)", "isotope": "197Au", "quadrupole_coupling_size_MHz": 494, "highest_NQR_line_MHz": 282}, "Au5": {"Vzz_1e21_V_per_m2": -37.4, "asymmetry": 0.93, "Vzz_axis": "along b", "isotope": "197Au", "quadrupole_coupling_size_MHz": 495, "highest_NQR_line_MHz": 281}, "Ge1": {"Vzz_1e21_V_per_m2": -7.38, "asymmetry": 0.18, "isotope": "73Ge", "quadrupole_coupling_size_MHz": 35.0, "highest_NQR_line_MHz": 5.81}, "Ge2": {"Vzz_1e21_V_per_m2": 3.97, "asymmetry": 0.38, "isotope": "73Ge", "quadrupole_coupling_size_MHz": 18.8, "highest_NQR_line_MHz": 3.1}, "Ge3": {"Vzz_1e21_V_per_m2": 4.93, "asymmetry": 0.11, "isotope": "73Ge", "quadrupole_coupling_size_MHz": 23.4, "highest_NQR_line_MHz": 3.89}}}, "structure": {"cell": {"a": 12.035, "b": 4.678, "c": 11.698, "beta": 90.04}, "sites": [["Ba", "2a", 0, 0, 0], ["Ba", "2a", 0.1563, 0, 0.2744], ["Ba", "2a", 0.4348, 0, 0.5085], ["Ba", "2a", 0.697, 0, 0.7636], ["Au", "2a", 0.1427, 0, 0.5576], ["Au", "2a", 0.2835, 0, 0.9876], ["Au", "2a", 0.4416, 0, 0.2152], ["Au", "2a", 0.7375, 0, 0.4588], ["Au", "2a", 0.9719, 0, 0.7247], ["Ge", "2a", 0.4078, 0, 0.8009], ["Ge", "2a", 0.724, 0, 0.0776], ["Ge", "2a", 0.8628, 0, 0.256]], "relaxed_in": "r²SCAN", "starting_structure": "a guess, made by putting other elements into another crystal's structure, and relaxing or resizing it with learned potentials"}, "ground_state": {"method": "r²SCAN", "program": "dft", "energy_above_hull_meV_per_atom": 35, "magnetic_order": "none"}, "notes_on_the_results": {"notes": ["By Löwdin's projections in the DFT code, Au2's d orbitals hold 9.62 electrons, and dxy + dx²−y² − (dxz + dyz)/2 − dz² is −0.07, with z along the axis of Vzz; Au3's d orbitals hold 9.65 electrons, and dxy + dx²−y² − (dxz + dyz)/2 − dz² is +0.09, with z along the axis of Vzz; Au5's d orbitals hold 9.66 electrons, and dxy + dx²−y² − (dxz + dyz)/2 − dz² is +0.05, with z along the axis of Vzz. These counts move charge from anions to cations, so they compare only between sites with like neighbours, and to about 0.03 electron. A positive imbalance makes Vzz more positive, but uneven p orbitals, which aren't counted, often outweigh it.", "The gradient at Au1, Au2, Au3, Au4 and Au5 is less sure than the known error says. Those of linear gold(I) were 11 to 38% too small, and those of square-planar gold(III) up to 1.9 mm/s off, most of all where the measured one is near zero.", "At Ba1, Ba2, Ba3, Ba4, Ge1, Ge2 and Ge3, a coarser mesh of k-points may change the gradient by up to a quarter, or by 0.04 × 10²¹ V/m² where it is small.", "Where the asymmetry is near 1, Vzz's sign and axis say little."]}, "run_times": {"this_property": ["r²SCAN single point with electric field gradients (12 atoms, 648 k-points): 34 s on 16 vCPUs (AMD EPYC).", "r²SCAN single point with electric field gradients on a coarser k-mesh as a check (12 atoms, 288 k-points): 3.1 min on 4 vCPUs (Intel Xeon).", "r²SCAN single point (12 atoms, 288 k-points): 47 s on 16 vCPUs (AMD EPYC).", "Together these used 34 vCPU-minutes."]}}